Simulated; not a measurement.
{"formula": "SrH2", "space_group": "Pnma", "property": "relaxed structure and formation energy", "method": {"name": "r²SCAN", "program": "dft", "known_error": "On compounds other than oxides and halides in our tests, it missed measured formation enthalpies by 0.06 eV per atom and volumes by 1.6% on average. Its competing phases and elements may have used one too. Put on one zero, their energies agreed within 0.13 meV per atom in nine of ten, but about one magnetic run in fifty ended in another state."}, "notes": ["The hull is built from a list of measured and predicted phases of these elements, in the same method. Most of those were relaxed by a learned potential and then loosely by DFT, which in a few left the potential's cell as it was.", "The formation energy leaves out zero-point energy, which matters with so much hydrogen.", "A label such as H1 counts that element's sites, in the structure's order.", "The formation energy is relative to fcc Sr (ferromagnetic in r²SCAN, unlike the real metal; the moments lower that metal by about 8 meV per Sr atom) and H₂ molecules.", "The gap in r²SCAN is typically 20 to 30% too narrow, by our tests."], "structure": {"cell": {"a": 6.347, "b": 3.842, "c": 7.301}, "sites": [["Sr", "4c", 0.2393, 0.25, 0.1119], ["H", "4c", 0.3551, 0.25, 0.4281], ["H", "4c", 0.473, 0.25, 0.8224]], "relaxed_in": "r²SCAN", "before_relaxation": {"source": "a measured one, of the deuterated compound, from the Crystallography Open Database", "space_group": "Pnma", "cell": {"a": 6.361, "b": 3.857, "c": 7.303}, "sites": [["Sr", "4c", 0.2393, 0.25, 0.1105], ["H", "4c", 0.37, 0.25, 0.42], ["H", "4c", 0.45, 0.25, 0.83]]}}, "values": {"formation_energy_eV_per_atom": -0.661, "energy_above_hull_meV_per_atom": 0, "cohesive_energy_eV_per_atom": 2.82, "band_gap_eV": 3.65, "gap_is_direct": false, "least_direct_gap_eV": 4.36, "density_g_per_cm3": 3.34, "volume_Å3_per_atom": 14.84, "magnetic_order": "none", "dimensions_of_bonding": 3, "is_polar": false, "nearest_neighbours_Å": {"Sr–H": 2.42}, "neighbours": {"Sr": "9 H at 2.42 to 2.81 Å", "H1": "4 Sr (3 at 2.42 and 1 at 2.46 Å)", "H2": "5 Sr (1 at 2.58, 2 at 2.69 and 2 at 2.81 Å)"}, "shortest_distances_of_other_pairs_Å": {"Sr–Sr": 3.76}, "lowest_mixture_of_other_formulas": [{"formula": "H2", "share_of_atoms": 0.556}, {"formula": "Sr3H", "space_group": "Fd-3m", "share_of_atoms": 0.444, "formation_energy_eV_per_atom": -0.198, "structure_is_from": "Alexandria"}], "energy_above_that_mixture_meV_per_atom": -573}, "measured": ["Measured at 293 K: a = 6.361 Å, b = 3.857 Å and c = 7.303 Å (European Journal of Solid State and Inorganic Chemistry 33, 453, 1996; COD 4030810). That crystal had deuterium in place of hydrogen. The relaxed volume is 0.6% smaller. In the measured cell, the relaxed fractional coordinates put every atom but H within 0.01 Å of its measured place, and every H within 0.16 Å.", "The measured enthalpy of formation is −0.623 eV per atom, at 298 K, taken here to be of the form with space group Pnma (quoted by Hisham and Benson, Journal of Physical and Chemical Reference Data, 1987).", "A measured enthalpy of formation is usually for about 298 K, and from the elements in their standard states. It includes zero-point motion and the heat that the compound and its elements take up from 0 K, which a calculated formation energy leaves out.", "Measured: cohesive energy 2.69 eV per atom.", "Measured: density 3.27 g/cm³ (distorted PbCl2 type).", "Measured: density 3.26 g/cm³ (orthorhombic).", "Measured: formation enthalpy -177 kJ/mol (α, PbCl2 type, 298 K).", "Measured: formation enthalpy -180 kJ/mol, or -0.622 eV/atom (orthorhombic).", "Measured: formation enthalpy -177 kJ/mol, or -0.611 eV/atom (α, PbCl2 type, 298 K).", "Measured: volume 14.93 Å³/atom (293 K, diffraction)."], "notes_on_the_results": {"notes": ["DFT reaches this structure both by itself and after a learned potential has taken the relaxation's first steps. No distortion of lower symmetry was looked for, except any that an order of spins or orbitals brings, so the crystal may be unstable against one.", "Through its 9 H, Sr shares faces with 4 Sr, edges with 8 Sr, and corners with 4 Sr.", "Another structure of this formula, one built by analogy with a form of MgH₂, in space group Fm-3m, lies 28 meV per atom above the crystal.", "The relaxed crystal is itself among the listed phases, one from the Materials Project, and the Materials Project or the COD lists a sample in its space group.", "No moments survive from a start with parallel spins.", "The band gap is indirect, from Γ to a point near k = (0.46, 0.37, 0). The least direct gap lies at a point near k = (0, 0, 0.29). Here k is in the reciprocal axes of the conventional cell."]}, "run_times": {"relaxation_and_ground_state": ["r²SCAN single point, 3 runs (12 atoms): from 6 s (54 k-points, spin-polarised) to 7 s (224 k-points) on 4 vCPUs (AMD EPYC), summing to 20 s.", "r²SCAN relaxation, 2 runs (12 atoms): 7 s (45 k-points, 4 steps) and 8 s (54 k-points, 5 steps) on 4 vCPUs (AMD EPYC).", "r²SCAN single point with band energies, 2 runs (12 atoms, 54 k-points): 6 s (bands at 31 k-points) and 9 s (bands at 88 k-points) on 4 vCPUs (AMD EPYC).", "Together these used 3.3 vCPU-minutes."]}}